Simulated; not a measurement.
{"formula": "Hf8AgZn3", "space_group": "P4/mmm", "property": "optical response and colour of a metal", "method": {"name": "r²SCAN", "program": "dft", "known_error": "In our tests on 21 metals, its reflectance near 633 nm missed the measured one by 4 percentage points in the median, but by 19 to 28 in copper, TiN and AuAl₂, and in an earlier test by 38 in VN."}, "notes": ["The spectrum is that of independent particles, without local fields or spin–orbit coupling. The free electrons' damping isn't calculated, but taken as 0.1 eV. The transitions between bands are smeared by 0.1 eV, and their lifetimes, which would smooth peaks and dips, are left out.", "A reflectance is a flat surface's at normal incidence, and the colour is that of its mirror reflection in daylight. They and ε are means over polarisations. The film is free-standing and has that mean ε, and the sunlight is AM1.5G. The sphere is far smaller than the wavelength, and a value for a range is a mean over photon energy.", "The lowest plasmon is taken as the first energy at which ε₁ rises through zero with an ε₂ under 2, or under 5 if that zero is sharp. The strongest peak of energy loss can lie far higher. Over 8 eV ε₁ often grazes zero, so the plasmon can be many eV wide, and another zero could have counted. Its energy hasn't been tested against measurement."], "values": {"unscreened_plasma_energy_of_free_electrons_eV": 3.43, "least_unscreened_plasma_energy_over_polarisations_eV": 1.95, "polarisation_of_plasmon_and_onset": "across c", "lowest_plasmon_eV": 15.73, "interband_onset_eV": null, "reflectance_percent": {"450 nm": 56, "550 nm": 52, "633 nm": 50, "650 nm": 51}, "permittivity_at_633_nm": {"ε1": 6.7, "ε2": 20}, "interband_ε2": {"0.5 eV": 40, "0.75 eV": 26, "1 eV": 24, "1.25 eV": 24, "1.5 eV": 20, "2 eV": 20, "3 eV": 19, "5 eV": 7.9}, "colour_CIELAB": {"L*": 77, "a*": 1, "b*": -3, "C*": 3}, "sunlight_absorbed_by_an_opaque_piece_percent": 46, "daylight_through_a_10_nm_film_percent": 21, "width_of_hyperbolic_range_eV": 0.0, "absorption_of_a_small_sphere_in_water_um2_per_um3": {"400 to 700 nm": 11, "700 to 1350 nm": 5.2}, "mean_interband_ε2_from_800_to_2500_nm": 26}, "structure": {"cell": {"a": 3.227, "c": 22.759}, "sites": [["Hf", "2g", 0, 0, 0.1755], ["Hf", "2g", 0, 0, 0.3313], ["Hf", "2h", 0.5, 0.5, 0.0858], ["Hf", "2h", 0.5, 0.5, 0.4218], ["Ag", "1a", 0, 0, 0], ["Zn", "1b", 0, 0, 0.5], ["Zn", "2h", 0.5, 0.5, 0.2535]], "relaxed_in": "r²SCAN", "starting_structure": "a guess, made by putting other elements into another crystal's structure, and relaxing or resizing it with learned potentials"}, "ground_state": {"method": "r²SCAN", "program": "dft", "energy_above_hull_meV_per_atom": 0, "magnetic_order": "none"}, "notes_on_the_results": {"notes": ["The free electrons' plasma energy is 3.43 eV (4.0 across c and 1.9 along c). The plasmon is given for light polarised across c, where the crystal conducts best. That polarisation's ε₁ first rises through zero at 0.91 eV, but with an ε₂ of 22 that is too damped to count as a plasmon. The lowest zero that is sharp, or has little loss, is the plasmon at 15.73 eV.", "For light polarised across c, the ε₂ of the transitions between bands is already over 1 at 0.3 eV, the lowest energy that is looked at, so no onset is given. A clear window, in which it stays under 1 just above the plasmon, is looked for only where the plasmon lies under 5 eV.", "At 633 nm, depending on the polarisation, it reflects 49% across c and 53% along c, a contrast of 3 points by the unrounded values.", "The absorption of a small sphere of it in water has no strong, clear peak between 0.5 and 5 eV, but rises to 57 μm² per μm³ by 5 eV. The sphere's plasmon needs ε₁ near −3.5 and a small ε₂.", "From 4.98 eV to 5.40 eV, ε₁ is negative for one polarisation and positive for another, and that is the widest of several such stretches. But to count as hyperbolic it has to be larger in size than ε₂ in both, and no such range is 0.05 eV wide. Within that stretch it comes nearest at 5.24 eV, where ε is −0.70 + 8.4i across c and 0.44 + 7.7i along c."]}, "run_times": {"this_property": ["r²SCAN single point with independent-particle optics (12 atoms, 242 k-points, 244 bands, k·p interpolation between the k-points): 5.5 min on 4 vCPUs (Intel Xeon)."]}}